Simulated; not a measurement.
{"formula": "CaBi2SnO8", "space_group": "Cmmm", "property": "lattice thermal conductivity", "of": {"temperature_K": 600}, "method": {"name": "the phonons' Boltzmann equation with three-phonon, four-phonon and isotope scattering but none by electrons, and wave-like tunnelling between branches, on forces from r²SCAN", "program": "The DFT code, phono3py 4.13 and FourPhonon 1.3, with our own scripts for the force constants", "known_error": "In our test of r²SCAN near 300 K on 44 crystals that are bonded in three dimensions, it lay typically 13% above single crystals' measured values and 50% above polycrystals', and one in ten was off by a factor of 2. None of those was a metal or a magnet, or held hydrogen."}, "notes": ["The crystal is taken as perfectly ordered, and any mixing of its elements on one kind of site, as in a solid solution, would usually lower the conductivity, and greatly if their masses differ widely.", "The conductivity is a mean over directions, for the perfect lattice as it is at 0 K, whether or not that survives to this temperature.", "The force constants were fitted to the forces in 118 randomly displaced supercells, without the long-range forces of Born charges, which need a gap.", "In r²SCAN the crystal has no gap, or one of under 0.1 eV. Heat that electrons carry, which is most of a good metal's, is left out, and so is their scattering of phonons. In our test, InAs, InSb and black phosphorus, whose calculated gaps are under 0.1 eV, came within 13% of their measured conductivities. Cu, TiC and θ-TaN came within 15% of the lattice's part in published calculations that have that scattering, but W was 4 times as high. Al was about 2 to 3.5 times as high as published even without it. TiN, HfN, TaC and NbC, which were checked for their high values, were 4 to 9 times as high as published lattice parts.", "The strongest bonds set the cubic forces' share, which says little of a loosely held atom.", "The carriers' medians are weighted by the heat that each mode carries, and that of the free path needn't be the product of the other two. These medians follow whichever modes still carry the heat, so more scattering can raise them.", "Branches are counted from the lowest at each wavevector.", "The phonons' mesh has 686 wavevectors, and a listed mode's share of the heat is that of all its equivalent wavevectors together. The modes nearest Γ also stand for the longer waves that the mesh misses, so their shares, and those of the lowest frequencies, depend on the mesh.", "Tunnelling between branches is in the conductivity, and is left out of the shares of the heat and of the medians.", "An element's sites are numbered in the order in which the structure lists them.", "The heat capacity and the diffusivity too are the vibrations' alone.", "The supercells' electrons are smeared by 0.2 eV, which weakens any anomaly that comes from the Fermi surface.", "Wavevectors q are in the reciprocal axes of the conventional cell.", "The vibrations are calculated without spin–orbit coupling, which can shift them with such heavy atoms.", "The remaining notes are on the crystal's structure and ground state.", "The ground state's two gaps alone don't show whether spin–orbit coupling has inverted the bands.", "The gap of an oxide of Zn, Cd, In or tetravalent Sn in r²SCAN is often half the real one."], "structure": {"cell": {"a": 6.79, "b": 7.122, "c": 6.729}, "sites": [["Ca", "2a", 0, 0, 0], ["Bi", "4l", 0, 0.5, 0.2515], ["Sn", "2d", 0, 0, 0.5], ["O", "4i", 0, 0.3181, 0], ["O", "4j", 0, 0.3016, 0.5], ["O", "8o", 0.1976, 0, 0.2716]], "relaxed_in": "r²SCAN", "starting_structure": "a calculated one from the Alexandria database"}, "values": {"conductivity_W_per_m_K": 5.5, "conductivity_by_axis_W_per_m_K": {"a": 5.9, "b": 3.9, "c": 6.7}, "isotopically_pure_conductivity_W_per_m_K": 5.5, "conductivity_in_100_nm_grains_W_per_m_K": 4.0, "conductivity_by_axis_within_one_100_nm_grain_W_per_m_K": {"a": 4.2, "b": 3.0, "c": 4.7}, "frequency_below_which_heat_is_carried_in_100_nm_grains_cm-1": {"50%": 73, "90%": 207}, "percent_of_heat_by_the_lowest_three_branches_in_100_nm_grains": 64, "lattice_thermal_diffusivity_mm2_per_s": 1.9, "isochoric_heat_capacity_MJ_per_m3_K": 2.86, "heat_carriers": {"median_free_path_nm": 23, "median_speed_km_per_s": 3.0, "median_lifetime_ps": 7.7, "percent_of_heat_capacity_that_carries_half_the_heat": 0.96}, "frequency_below_which_heat_is_carried_cm-1": {"50%": 62, "90%": 167}, "percent_of_heat_by_frequency_cm-1": {"0 to 50": 34, "50 to 100": 44, "100 to 150": 10, "150 to 200": 4, "200 to 250": 3, "250 to 300": 2, "over 300": 3}, "percent_of_heat_by_branch": {"1": 25, "2": 26, "3": 23, "4": 6, "5": 3, "6": 2, "7 to 36": 15}, "modes_that_carry_the_most_heat": [{"branch": 3, "at": "q = (0, 0, 1/7)", "equivalent_wavevectors": 2, "frequency_cm-1": 46, "speed_km_per_s": 6.4, "lifetime_ps": 31, "percent_of_heat": 3.5}, {"branch": 3, "at": "q = (1/7, 1/7, 1/7)", "equivalent_wavevectors": 8, "frequency_cm-1": 66, "speed_km_per_s": 5.4, "lifetime_ps": 12, "percent_of_heat": 2.8}, {"branch": 2, "at": "q = (0, 0, 1/7)", "equivalent_wavevectors": 2, "frequency_cm-1": 25, "speed_km_per_s": 3.4, "lifetime_ps": 83, "percent_of_heat": 2.7}, {"branch": 3, "at": "q = (1/7, 1/7, 0)", "equivalent_wavevectors": 4, "frequency_cm-1": 50, "speed_km_per_s": 6.3, "lifetime_ps": 14, "percent_of_heat": 2.5}, {"branch": 2, "at": "q = (1/7, 0, 0)", "equivalent_wavevectors": 2, "frequency_cm-1": 24, "speed_km_per_s": 3.3, "lifetime_ps": 84, "percent_of_heat": 2.5}, {"branch": 1, "at": "q = (0, 1/7, 1/7)", "equivalent_wavevectors": 4, "frequency_cm-1": 28, "speed_km_per_s": 3.2, "lifetime_ps": 45, "percent_of_heat": 2.1}, {"branch": 3, "at": "q = (1/7, 0, 1/7)", "equivalent_wavevectors": 4, "frequency_cm-1": 63, "speed_km_per_s": 5.8, "lifetime_ps": 12, "percent_of_heat": 1.9}, {"branch": 2, "at": "q = (1/7, 0, 1/7)", "equivalent_wavevectors": 4, "frequency_cm-1": 38, "speed_km_per_s": 3.7, "lifetime_ps": 30, "percent_of_heat": 1.9}], "heat_capacity_weighted_anharmonic_linewidth_percent_of_frequency": 3.8, "cubic_forces_at_classical_thermal_displacements_percent_of_harmonic": 22, "four_phonon_percent_of_heat_carrying_phonons_scattering": 15, "tunnelling_percent_of_conductivity": 8}, "ground_state": {"method": "r²SCAN", "program": "dft", "energy_above_hull_meV_per_atom": 71, "magnetic_order": "none"}, "notes_on_the_results": {"notes": ["The conductivity would be 21% higher without four-phonon scattering, and unchanged in the relaxation-time approximation.", "Our own correction for the longest sound waves, which phono3py's mesh samples poorly, gives 12% of the conductivity.", "The grains' walls are taken to scatter every phonon. The conductivity in grains includes 0.42 W/(m K) of tunnelling, which was calculated again with the walls' scattering added to the modes' widths. The values by axis within one grain include tunnelling.", "Tunnelling isn't calculated again for the mean values without four-phonon scattering and with one isotope of each element, but is held at 0.42 W/(m K).", "By the fitted force constants, the lowest optical mode at Γ is 66 cm⁻¹, with 100% of its kinetic energy on O (52% on O3 and 26% on O1); and the lowest mode of the waves that double the cell, at q = (1, 0, 1/2), is 44 cm⁻¹, moving the atoms mostly along b, with 81% of its kinetic energy on Bi and 11% on O. A mode can be low because its atoms are heavy, so these shares needn't show which atom is held most loosely.", "A separate calculation of its harmonic spectrum, by frozen waves, found no imaginary mode at its own wavevectors."]}, "run_times": {"this_property": ["Drawing of randomly displaced supercells: 2 s on 4 vCPUs (Intel Xeon).", "r²SCAN single point, 122 runs: from 8 s (48 atoms, 3×3×3 k-mesh) to 1.9 min (60 atoms, 60 k-points) on 16 vCPUs, summing to 62 min.", "phono3py and FourPhonon, phonon Boltzmann transport with three-phonon scattering and randomly sampled four-phonon processes, after a fit of force constants to given forces (12 atoms, 686 three-phonon q-points): 2.9 min on 16 vCPUs (Intel Xeon).", "Together these used 17 vCPU-hours."]}}